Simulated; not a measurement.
{"formula": "AgCuHgSiSe4", "space_group": "I-4", "property": "infrared spectrum", "method": {"name": "r²SCAN, from the harmonic vibrations at Γ and the Born charges", "program": "dft", "known_error": "In our tests of r²SCAN on 200 measured infrared and Raman lines of 41 crystals, half of the frequencies were within 1.6% and nine in ten within 7%, soft ones worst, but no intensity was compared with a measurement."}, "notes": ["By symmetry, the optical modes are 3A, seen in Raman spectra alone; and 6B + 6E, seen in both Raman and infrared spectra.", "The lines are at their harmonic, transverse frequencies. Stability away from Γ wasn't calculated. Only some are described one by one, mostly the strongest. Intensities are areas, averaged over directions and for a mole of the formula as it's written. A relative one has the largest as 100. Brackets give the direction of the field that is absorbed. Only the main shares of the kinetic energy are given. A line with no motion named may still stretch bonds.", "The remaining notes are on the crystal's structure and ground state.", "The ground state's two gaps alone don't show whether spin–orbit coupling has inverted the bands.", "r²SCAN puts Cu's and Ag's filled d levels too high, so such a compound's gap is typically 0.6 to 1.1 eV too narrow, and can close."], "caution": "Some of these results are doubtful; see the notes after them.", "structure": {"cell": {"a": 5.863, "c": 11.213}, "sites": [["Ag", "2a", 0, 0, 0], ["Cu", "2b", 0, 0, 0.5], ["Hg", "2c", 0, 0.5, 0.25], ["Si", "2d", 0, 0.5, 0.75], ["Se", "8g", 0.2034, 0.2641, 0.625]], "relaxed_in": "r²SCAN", "starting_structure": "a calculated one from the Open Quantum Materials Database"}, "values": {"infrared_active_lines": 12, "strongest_line_cm-1": null}, "ground_state": {"method": "r²SCAN", "program": "dft", "energy_above_hull_meV_per_atom": 8, "magnetic_order": "none"}, "notes_on_the_results": {"notes": ["In r²SCAN the least direct gap is only 0.17 eV, which is too small for us to rely on the response to a field. The response to a field didn't converge with the k-points. The DFT code puts the error of ε∞ at 9.4. So the spectrum's numbers are only as calculated, and none but the number of lines counts as a value.", "Of the other modes, the infrared spectrum allows those at 43, 46, 160, 171 and 199 cm⁻¹, and forbids those at 158, 166 and 213 cm⁻¹.", "The Born charges, as means over directions and each element's atoms, are 1.26 for Ag, 1.10 for Cu, 2.96 for Hg, 2.71 for Si and −2.01 for Se.", "The highest longitudinal wave lies at 404 cm⁻¹.", "Spin–orbit coupling may invert the bands, and these values, which leave it out, could then be far off."]}, "run_times": {"this_property": ["r²SCAN DFPT Γ-point phonons, permittivity and Born charges with their ground state (8 atoms, 200 k-points, 800-point k-mesh for the field's response in a reduced basis): 8.1 min on 16 vCPUs (AMD EPYC).", "r²SCAN DFPT permittivity and Born charges with their ground state (8 atoms, 800 k-points, 2,560-point k-mesh for the field's response in a reduced basis): 17 min on 32 vCPUs (Intel Xeon).", "Together these used 11 vCPU-hours."]}}